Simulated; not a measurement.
{"series": "Wet etching by HF, with 6 further water molecules: M(OH)₂(H₂O)–PH₂", "what_changes": "the element M", "about": "These values are gathered from the members' own records, and the series may have further members that aren't given here. A pair of members is compared in the methods that have both. The methods disagree on it if two put it in opposite orders, each by more than any stated margin, and it's otherwise too close to tell if one is within that margin. Signs are counted likewise. A percentage is null where the mean size is within the margin. Agreement between methods doesn't show that they're right.", "quantities": [{"quantity": "the free-energy barrier at 25 °C, in kJ/mol, as the largest rise from the separate reactants, their complex or an intermediate", "methods_and_checks": ["Each cluster is a free molecule, whose name gives the bond that breaks after a dash, or as atoms 1 and 2 of its SMILES, and one step's rate isn't a film's etch rate. The functionals' values are def2-TZVPD single points by PySCF 2.15.1, in SMD water unless another continuum is named, on B3LYP-D4's structures, which a learned potential proposed, and with B3LYP-D4's vibrations. Any CCSD(T) is Psi4 1.11's DLPNO, with MP2's correction to the basis limit and ωB97M-V's solvation. The separate reactants are the cluster alone, and the etchant with its waters, each at 1 mol/L but for water, which is pure. Every method's barrier is along the path whose top is the lowest found by ωB97M-V, though it may start from a minimum beside that path, and every method's highest free energy is on that same path, which needn't be the lowest by the other methods. These calculations missed their check against measurements. ωB97M-V's barriers are 13 kJ/mol (17%) off on average for molecules in water, and order 49 of 53 clearly different pairs rightly, but its differences are about as far off as the measured ones are large. Against films' etch rates it's 27 kJ/mol (30%) off for Si, Ge and their compounds, and 44 (54%) too low for metals' oxides. It orders only 24 of 35 clear pairs of films rightly, and wrongly makes nitride faster than silica in dilute HF, and Ge slower than Si in H₂O₂.", "A metal starts with at most four neighbours here, fewer than it has in many solids, and so may react far more easily than its film. Its levels include its uptake of water, which is taken to be fast, so they aren't like for like with a nonmetal's. It can take up only the case's own few waters, which it shares with any second metal, so it may still have too few."], "members": [{"member": "Ga(OH)₂(H₂O)–PH₂", "note": "Binding first.", "ωB97M-V": 71.9, "PBE0-D3(BJ)": 62.0, "r²SCAN-D4": 57.9, "LC-ωPBE-D3(BJ)": 56.6, "ωB97M-V in C-PCM": 77.3}, {"member": "In(OH)₂(H₂O)–PH₂", "note": "Binding first.", "ωB97M-V": 90.4, "PBE0-D3(BJ)": 88.0, "r²SCAN-D4": 77.3, "LC-ωPBE-D3(BJ)": 75.1, "ωB97M-V in C-PCM": 100.7}], "agreement": {"margin": 4.0, "all methods": {"on_each_member's_sign": {"agree": 2, "disagree": 0}, "on_each_pair's_order": {"agree": 1, "disagree": 0}}, "PBE0-D3(BJ) against ωB97M-V": {"on_each_member's_sign": {"agree": 2, "disagree": 0}, "on_each_pair's_order": {"agree": 1, "disagree": 0}, "mean_difference": -6.15, "mean_absolute_difference_as_percent_of_the_mean_size": 7.6, "mean_absolute_difference_in_changes_between_members_as_percent_of_their_mean_size": 40.5}, "r²SCAN-D4 against ωB97M-V": {"on_each_member's_sign": {"agree": 2, "disagree": 0}, "on_each_pair's_order": {"agree": 1, "disagree": 0}, "mean_difference": -13.6, "mean_absolute_difference_as_percent_of_the_mean_size": 16.7, "mean_absolute_difference_in_changes_between_members_as_percent_of_their_mean_size": 4.9}, "LC-ωPBE-D3(BJ) against ωB97M-V": {"on_each_member's_sign": {"agree": 2, "disagree": 0}, "on_each_pair's_order": {"agree": 1, "disagree": 0}, "mean_difference": -15.3, "mean_absolute_difference_as_percent_of_the_mean_size": 18.9, "mean_absolute_difference_in_changes_between_members_as_percent_of_their_mean_size": 0.0}, "ωB97M-V in C-PCM against ωB97M-V": {"on_each_member's_sign": {"agree": 2, "disagree": 0}, "on_each_pair's_order": {"agree": 1, "disagree": 0}, "mean_difference": 7.85, "mean_absolute_difference_as_percent_of_the_mean_size": 9.7, "mean_absolute_difference_in_changes_between_members_as_percent_of_their_mean_size": 26.5}}}, {"quantity": "the path's highest free energy above the separate reactants at 25 °C, in kJ/mol", "methods_and_checks": ["Each cluster is a free molecule, whose name gives the bond that breaks after a dash, or as atoms 1 and 2 of its SMILES, and one step's rate isn't a film's etch rate. The functionals' values are def2-TZVPD single points by PySCF 2.15.1, in SMD water unless another continuum is named, on B3LYP-D4's structures, which a learned potential proposed, and with B3LYP-D4's vibrations. Any CCSD(T) is Psi4 1.11's DLPNO, with MP2's correction to the basis limit and ωB97M-V's solvation. The separate reactants are the cluster alone, and the etchant with its waters, each at 1 mol/L but for water, which is pure. Every method's barrier is along the path whose top is the lowest found by ωB97M-V, though it may start from a minimum beside that path, and every method's highest free energy is on that same path, which needn't be the lowest by the other methods. These calculations missed their check against measurements. ωB97M-V's barriers are 13 kJ/mol (17%) off on average for molecules in water, and order 49 of 53 clearly different pairs rightly, but its differences are about as far off as the measured ones are large. Against films' etch rates it's 27 kJ/mol (30%) off for Si, Ge and their compounds, and 44 (54%) too low for metals' oxides. It orders only 24 of 35 clear pairs of films rightly, and wrongly makes nitride faster than silica in dilute HF, and Ge slower than Si in H₂O₂.", "A metal starts with at most four neighbours here, fewer than it has in many solids, and so may react far more easily than its film. Its levels include its uptake of water, which is taken to be fast, so they aren't like for like with a nonmetal's. It can take up only the case's own few waters, which it shares with any second metal, so it may still have too few."], "members": [{"member": "Ga(OH)₂(H₂O)–PH₂", "ωB97M-V": 41.0, "PBE0-D3(BJ)": 27.5, "r²SCAN-D4": 20.2, "LC-ωPBE-D3(BJ)": 31.3, "ωB97M-V in C-PCM": 37.6}, {"member": "In(OH)₂(H₂O)–PH₂", "ωB97M-V": 38.4, "PBE0-D3(BJ)": 39.5, "r²SCAN-D4": 20.4, "LC-ωPBE-D3(BJ)": 26.9, "ωB97M-V in C-PCM": 33.6}], "agreement": {"margin": 4.0, "all methods": {"on_each_member's_sign": {"agree": 2, "disagree": 0}, "on_each_pair's_order": {"agree": 0, "disagree": 1}}, "PBE0-D3(BJ) against ωB97M-V": {"on_each_member's_sign": {"agree": 2, "disagree": 0}, "on_each_pair's_order": {"agree": 0, "disagree": 0, "too_close_to_tell": 1}, "mean_difference": -6.2, "mean_absolute_difference_as_percent_of_the_mean_size": 18.4, "mean_absolute_difference_in_changes_between_members_as_percent_of_their_mean_size": null}, "r²SCAN-D4 against ωB97M-V": {"on_each_member's_sign": {"agree": 2, "disagree": 0}, "on_each_pair's_order": {"agree": 0, "disagree": 0, "too_close_to_tell": 1}, "mean_difference": -19.4, "mean_absolute_difference_as_percent_of_the_mean_size": 48.9, "mean_absolute_difference_in_changes_between_members_as_percent_of_their_mean_size": null}, "LC-ωPBE-D3(BJ) against ωB97M-V": {"on_each_member's_sign": {"agree": 2, "disagree": 0}, "on_each_pair's_order": {"agree": 0, "disagree": 0, "too_close_to_tell": 1}, "mean_difference": -10.6, "mean_absolute_difference_as_percent_of_the_mean_size": 26.7, "mean_absolute_difference_in_changes_between_members_as_percent_of_their_mean_size": null}, "ωB97M-V in C-PCM against ωB97M-V": {"on_each_member's_sign": {"agree": 2, "disagree": 0}, "on_each_pair's_order": {"agree": 0, "disagree": 0, "too_close_to_tell": 1}, "mean_difference": -4.1, "mean_absolute_difference_as_percent_of_the_mean_size": 10.3, "mean_absolute_difference_in_changes_between_members_as_percent_of_their_mean_size": null}}}, {"quantity": "the free energy of the whole reaction with the neutral reagent, between separate molecules with no explicit water at 25 °C, in kJ/mol", "methods_and_checks": ["Each cluster is a free molecule, whose name gives the bond that breaks after a dash, or as atoms 1 and 2 of its SMILES, and one step's rate isn't a film's etch rate. The functionals' values are def2-TZVPD single points by PySCF 2.15.1, in SMD water unless another continuum is named, on B3LYP-D4's structures, which a learned potential proposed, and with B3LYP-D4's vibrations. Any CCSD(T) is Psi4 1.11's DLPNO, with MP2's correction to the basis limit and ωB97M-V's solvation. The separate reactants are the cluster alone, and the etchant with its waters, each at 1 mol/L but for water, which is pure.", "Against eight measured equilibria, ωB97M-V's net reactions are 28 kJ/mol (109%) too favourable for the four in which HF replaces a borate's OH, and 6 (47%) off on average for the rest.", "Against the NBS tables (Wagman et al., J. Phys. Chem. Ref. Data 11, Suppl. 2, 1982), ωB97M-V in SMD hydrates a lone HF 14 kJ/mol (43%) too weakly, and a water 4 kJ/mol (16%) too strongly, which by itself makes the side with HF too high."], "members": [{"member": "Ga(OH)₂(H₂O)–PH₂", "ωB97M-V": -60.4, "PBE0-D3(BJ)": -49.2, "r²SCAN-D4": -60.1, "LC-ωPBE-D3(BJ)": -59.2, "CCSD(T)": -55.8, "ωB97M-V in C-PCM": -59.9}, {"member": "In(OH)₂(H₂O)–PH₂", "ωB97M-V": -19.4, "PBE0-D3(BJ)": -7.4, "r²SCAN-D4": -18.3, "LC-ωPBE-D3(BJ)": -23.5, "CCSD(T)": -17.1, "ωB97M-V in C-PCM": -15.3}], "agreement": {"margin": 4.0, "all methods": {"on_each_member's_sign": {"agree": 2, "disagree": 0}, "on_each_pair's_order": {"agree": 1, "disagree": 0}}, "PBE0-D3(BJ) against ωB97M-V": {"on_each_member's_sign": {"agree": 2, "disagree": 0}, "on_each_pair's_order": {"agree": 1, "disagree": 0}, "mean_difference": 11.6, "mean_absolute_difference_as_percent_of_the_mean_size": 29.1, "mean_absolute_difference_in_changes_between_members_as_percent_of_their_mean_size": 2.0}, "r²SCAN-D4 against ωB97M-V": {"on_each_member's_sign": {"agree": 2, "disagree": 0}, "on_each_pair's_order": {"agree": 1, "disagree": 0}, "mean_difference": 0.7, "mean_absolute_difference_as_percent_of_the_mean_size": 1.8, "mean_absolute_difference_in_changes_between_members_as_percent_of_their_mean_size": 2.0}, "LC-ωPBE-D3(BJ) against ωB97M-V": {"on_each_member's_sign": {"agree": 2, "disagree": 0}, "on_each_pair's_order": {"agree": 1, "disagree": 0}, "mean_difference": -1.45, "mean_absolute_difference_as_percent_of_the_mean_size": 6.6, "mean_absolute_difference_in_changes_between_members_as_percent_of_their_mean_size": 12.9}, "CCSD(T) against ωB97M-V": {"on_each_member's_sign": {"agree": 2, "disagree": 0}, "on_each_pair's_order": {"agree": 1, "disagree": 0}, "mean_difference": 3.45, "mean_absolute_difference_as_percent_of_the_mean_size": 8.6, "mean_absolute_difference_in_changes_between_members_as_percent_of_their_mean_size": 5.6}, "ωB97M-V in C-PCM against ωB97M-V": {"on_each_member's_sign": {"agree": 2, "disagree": 0}, "on_each_pair's_order": {"agree": 1, "disagree": 0}, "mean_difference": 2.3, "mean_absolute_difference_as_percent_of_the_mean_size": 5.8, "mean_absolute_difference_in_changes_between_members_as_percent_of_their_mean_size": 8.8}}}]}